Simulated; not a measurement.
{"property": "XPS core-level shifts at a defect", "host": "α-quartz SiO₂", "formula": "SiO2", "space_group": "P3_221", "defect": "Al on a site of Si", "symbol": "Al_Si(-1)", "charge": -1, "series": ["Core-level shifts of the host's atoms around a guest on a site of Si in α-quartz SiO₂"], "method": "Every value is calculated by DFT, and not measured, in the plane-wave PAW program VASP 6.6.1. The cell has 144 sites, on a lattice from r²SCAN in our DFT code, with one mean-value k-point, a cutoff of 410 eV and the PAW files Al_GW, O and Si_GW. The start is the lowest state of this charge in an earlier search of many sites, shapes and spins, in r²SCAN and HSE06. Its relaxation is in the meta-GGA r²SCAN, as a closed shell. That state's bonds, charges and core levels are used to choose at most three atoms, within 5.5 Å of the defect. On that structure, r²SCAN, the screened hybrid HSE06 and the GGA PBEsol give each one's binding energy as the difference of two total energies (ΔSCF), without and with a whole core hole. Its electron leaves the cell, the valence electrons relax, and the atoms and the other core electrons are held. The hole has no spin, and there is no spin–orbit coupling. Such an energy holds a constant of the PAW file, so only its shift is given, from a reference in the same supercell. Our own code aligns each cell with the perfect one by its far atoms' core levels, and takes out the potential of a charged defect's images, as Kumagai and Oba's point charges (Phys. Rev. B 89, 195205) in the crystal's calculated static permittivity. Bader charges are from critic2, with the smooth valence density summed in the whole density's basins, so they can differ from all-electron ones. The warm-ups start from neutral atoms' density, which in a charged cell draws a harmless warning from VASP's mixer (BRMIX).", "definitions": "A positive shift is to a higher binding energy. It's that between two peaks of one sample, with one Fermi level, in the limit of few defects. A defect that moves the Fermi level also moves all the peaks together, which isn't counted. A charged defect's own potential is counted, with no screening by free carriers or by a nearby defect of the other sign. The initial-state part is from the Kohn–Sham core level in the ground state, and the screening part is the rest, which is negative where the electrons screen the hole better than at the reference. The final state is the one that an SCF with a closed shell reached, and there are no satellites, widths or intensities. Few atoms lie beside a dilute defect, so a shift doesn't show that its peak could be seen. A small v is a vacancy.", "lab_check": "This method missed its lab check, whose mark was a mean miss of 25%. On 36 shifts of a host's atom with one or two known bonds changed, r²SCAN's mean miss was 0.63 eV, or 56% of the measured shifts' mean size (59% in HSE06 and 52% in PBEsol). Of the 34 that were measured at 0.3 eV or more, it gave 33 the right sign and 1 almost no shift, but it gave the smaller shift of Si–H in silicon the wrong sign. All are lines of O, C, Si, Ge or As, so no metal's line was checked, and none was measured at a lone defect in a bulk crystal. They are of the same bond at a surface, at an interface or in a film, where its strain, screening and charge differ. Our shift was too large in 13 of the 14 where our defect was charged (mostly O–H), and too small in 15 of the 22 where it was neutral. On 6 shifts between two forms of a guest, mostly in heavily doped or implanted samples, r²SCAN's mean miss was 2.55 eV (89%), with every sign right. Most of that miss is from two shifts in SiO₂ between forms of opposite charge, which it made about 2.5 times too large.", "known_error": "In our tests in r²SCAN, a cell about twice as large moved 35 shifts at 16 charged defects by a mean 0.02 eV (1.5% of their mean size) and at most 0.08, and 12 shifts at 6 neutral ones by a mean 0.04 eV (6%) and at most 0.15, at a deep defect in silicon. A cutoff of 600 eV with harder PAW files for the light elements moved 20 shifts by a mean 0.01 eV (0.7%). Like atoms' core levels in the perfect cells differ by up to 0.04 eV, and mostly by under 0.01, so a shift of under 0.1 eV means little. Searching 61 defects again, with three times the random moves, found a lower state at 7 of their 183 stable charges (4%).", "notes": ["Al's own line isn't given, as this defect is the reference for Al's other forms in this crystal.", "In our tests on a few gas molecules, the frozen core of this PAW file for Si made Si 2p shifts about 10% larger than all-electron ΔSCF's in PySCF with bonds to F or Cl, and about 20% with bonds to O.", "In the lab check, r²SCAN gave this defect's O with 1 Si at 1.58 Å and 1 Al at 1.73 Å a 1s shift of -2.32 eV from the host's mean line."], "lines": [{"line": "O 1s", "atom": "O5", "which": "the O whose bonds the defect changes most, or one of several such, which is on or near a site of its own, 1.7 Å from the nearest part of the defect", "neighbours_in_r²SCAN": "1 Si at 1.58 Å and 1 Al at 1.73 Å", "Bader_charge_in_r²SCAN_e": -1.61, "against": "the line of O in the perfect crystal", "shift_eV": {"r²SCAN": -2.33, "HSE06": -2.35, "PBEsol": -2.27}, "agreement_between_methods": "The three methods agree on the sign. They span 0.08 eV, or 3% of their mean size.", "parts_in_r²SCAN_eV": {"initial_state": -2.22, "screening": -0.11}, "alignment_and_images_included_in_r²SCAN_eV": -0.74, "reference_sites_in_r²SCAN": [{"neighbours": "2 Si at 1.61 to 1.62 Å", "Bader_charge_e": -1.62}]}, {"line": "Si 2p", "atom": "Si8", "which": "of the Si at and around the defect, the one with the largest initial-state shift, which is on or near a site of its own, 3.1 Å from the nearest part of the defect", "neighbours_in_r²SCAN": "4 O at 1.58 to 1.64 Å", "Bader_charge_in_r²SCAN_e": 3.22, "against": "the line of Si in the perfect crystal", "shift_eV": {"r²SCAN": -1.35, "HSE06": -1.36, "PBEsol": -1.32}, "agreement_between_methods": "The three methods agree on the sign. They span 0.04 eV, or 3% of their mean size.", "parts_in_r²SCAN_eV": {"initial_state": -1.34, "screening": -0.01}, "alignment_and_images_included_in_r²SCAN_eV": -0.72, "reference_sites_in_r²SCAN": [{"neighbours": "4 O at 1.61 to 1.62 Å", "Bader_charge_e": 3.23}]}], "structure_in_r²SCAN": {"shape": "One Al lies on a 4-fold site of Si, with 4 O at 1.73 Å.", "largest_force_eV_per_Å": 0.01, "triplet_above_the_closed_shell_at_this_structure_and_k_point_eV": 6.6, "nearest_and_most_shifted_atoms": {"columns": "atom, x, y and z (Å from the defect's middle), Bader charge (e), and initial-state shift (eV; O 1s and Si 2p) from its own site in the perfect crystal, or for one of the defect's own atoms from its reference", "rows": ["Al1 0.000 0.000 0.000 +2.49 –", "O2 -0.619 1.493 -0.613 -1.61 -2.20", "O3 1.602 0.227 0.610 -1.61 -2.20", "O4 0.003 -1.163 -1.287 -1.61 -2.21", "O5 -1.004 -0.585 1.288 -1.61 -2.22", "Si6 2.481 -0.333 1.795 +3.22 -1.33", "Si7 -1.534 1.979 -1.802 +3.22 -1.34", "Si8 -2.463 -0.350 1.833 +3.22 -1.34", "Si9 0.932 -2.315 -1.825 +3.22 -1.34", "O10 1.925 -1.727 2.422 -1.62 -0.91", "O11 -3.479 0.160 0.663 -1.62 -0.93", "O12 1.892 -2.931 -0.657 -1.62 -0.93", "O13 -2.471 0.810 -2.435 -1.62 -0.91", "O14 -0.593 2.537 2.440 -1.61 -0.73", "O15 2.519 0.734 -2.455 -1.62 -0.72", "O16 -2.494 0.777 3.018 -1.62 -0.90"]}, "primitive_cell_Å": ["4.9192 0.0000 0.0000", "-2.4596 4.2602 0.0000", "0.0000 0.0000 5.4160"], "supercell_matrix": [[-2, 1, 0], [-2, -3, 0], [2, 1, 2]], "nearest_image_Å": 13}, "run_times": ["r²SCAN relaxation in VASP, with core levels, a triplet's single point and Bader charges (144 atoms): 1,072 s on 16 vCPUs (AMD EPYC).", "r²SCAN relaxation of the perfect cell in VASP, with core levels and Bader charges (144 atoms): 271 s on 16 vCPUs (Intel Xeon).", "r²SCAN single point in VASP, and its Bader charges in critic2, 2 runs (144 atoms): 191 to 195 s each on 16 vCPUs (AMD EPYC).", "r²SCAN single points without a core hole and with each, in VASP, from a semilocal warm-up, 3 runs (144 atoms): 248 to 682 s each on 16 vCPUs (AMD EPYC, Intel Xeon).", "HSE06 single point without a core hole, in VASP, from a semilocal warm-up, 2 runs (144 atoms): 608 to 873 s each on 16 vCPUs (AMD EPYC).", "HSE06 single point with a core hole, in VASP, from a semilocal warm-up, 4 runs (144 atoms): 457 to 1,044 s each on 16 vCPUs (AMD EPYC, Intel Xeon).", "PBEsol single points without a core hole and with each, in VASP, from a semilocal warm-up, 3 runs (144 atoms): 152 to 191 s each on 16 vCPUs (AMD EPYC).", "PBEsol single point without a core hole, in VASP, from a semilocal warm-up (144 atoms): 74 s on 16 vCPUs (Intel Xeon)."]}